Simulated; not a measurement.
{"formula": "TlMnCl3", "space_group": "Pm-3m", "property": "relaxed structure and ground state", "method": {"name": "BLYP", "program": "dft", "in_general": "The crystal is relaxed with density functional theory in a plane-wave PAW code, using BLYP, a GGA functional, with spin. DFT starts from a learned potential's guess (PET-MAD or PET-OMat) where that lies near the starting structure, and from the starting structure too where the guess goes far. A few collinear magnetic orders are tried wherever a moment survives, and the relaxation keeps the starting symmetry unless such an order lowers it. All this is at 0 K, for perfectly ordered crystals, without zero-point energy, spin–orbit coupling, a Hubbard U or long-range dispersion forces.", "caveats": ["Spin–orbit coupling, which is left out, may narrow this gap. In our tests on 202 insulators with thallium, pooled over methods from PBE and r²SCAN to hybrids and G₀W₀, it took 0.15 eV off the gap in the median, and up to 1.0."]}, "values": {"volume_Å3_per_atom": 27.23, "density_g_per_cm3": 4.46, "formation_energy_eV_per_atom": -1.156, "band_gap_eV": 2.48, "least_direct_gap_eV": 2.48, "magnetic_order": "antiferromagnetic", "net_spin_moment_μB_per_formula_unit": 0.0, "largest_atomic_spin_moment_μB": 4.31}, "structure": {"cell": {"a": 5.144}, "sites": [["Tl", "1a", 0, 0, 0], ["Mn", "1b", 0.5, 0.5, 0.5], ["Cl", "3c", 0, 0.5, 0.5]], "relaxed_in": "BLYP", "starting_structure": "a calculated one from the Materials Project", "before_relaxation": {"space_group": "Pm-3m", "cell": {"a": 5.069}, "sites": [["Tl", "1a", 0, 0, 0], ["Mn", "1b", 0.5, 0.5, 0.5], ["Cl", "3c", 0, 0.5, 0.5]]}}, "notes_on_the_results": {"notes": ["Relaxed TlMnCl₃: space group Pm-3m, 5 atoms in the primitive cell, 27.23 Å³ per atom, 4.46 g/cm³", "Neighbours: Tl has 12 Cl at 3.64 Å [TlCl₁₂ cuboctahedron]. Mn has 6 Cl at 2.57 Å [MnCl₆ octahedron]. Cl has 2 Mn at 2.57 Å (180° apart) and 4 Tl at 3.64 Å.", "Formation energy: −1.156 eV per atom, from hcp Tl (space group P6_3/mmc), α-Mn (space group I-43m, taken as ferrimagnetic, unlike the real metal) and Cl₂ molecules.", "Magnetism: antiferromagnetic, with no net moment. Spins are opposed in all of the Mn–Mn pairs at 5.14 Å and in none at 7.28 Å. The spins form alternating (111) layers, 3.0 Å apart. The pairs that Cl bridges at over 140° are Mn–Cl–Mn at 5.14 Å (180°), all opposed. The moments within atomic spheres, whose radii are about 0.4 of each atom's shortest bond and so grow with it, are Mn ±4.31 μB.", "This is the lowest state found from four collinear starts. On the structure relaxed from parallel spins, rougher runs with fewer k-points give the states these energies in meV per Mn, by the share of Mn–Mn pairs that are opposed: this order (all at 5.17 Å), −104; 2/3 at 5.17 Å, −76; 1/3 at 5.17 Å, −41; parallel, 0. With each relaxed and with the full k-points, this state lies 107 meV per Mn below parallel spins.", "Band gap (BLYP): 2.48 eV, direct. That is in the zone of the magnetic cell, which is twice as large as the crystal's primitive cell and folds its bands. Spin–orbit coupling, which is left out, may narrow this gap. In our tests on 202 insulators with thallium, pooled over methods from PBE and r²SCAN to hybrids and G₀W₀, it took 0.15 eV off the gap in the median, and up to 1.0."]}, "run_times": {"this_calculation": ["The learned potential PET-OMat, first guess at the structure, which DFT may not use (5 atoms): 7 s on 4 vCPUs (AMD EPYC).", "BLYP single point, 6 runs (spin-polarised): from 3 s (10 atoms, 3×3×3 k-mesh, light settings) to 4 s (5 atoms, 5×5×5 k-mesh) on 4 vCPUs (AMD EPYC), summing to 19 s.", "BLYP relaxation, 4 runs (spin-polarised): from 4 s (5 atoms, 7×7×7 k-mesh, 2 steps) to 7 s (10 atoms, 4×4×4 k-mesh, 4 steps) on 4 vCPUs (AMD EPYC), summing to 23 s.", "BLYP single point with band energies, 2 runs (10 atoms, 5×5×5 k-mesh, spin-polarised): 4 s (bands at 3 k-points) and 8 s (bands at 21 k-points) on 4 vCPUs (AMD EPYC).", "Together these used 4.1 vCPU-minutes."]}}